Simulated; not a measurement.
{"formula": "PbInPuCl6", "space_group": "P-31c", "property": "refractive index and optical absorption", "method": {"name": "r²SCAN+rVV10 by independent particles, moved to HSE06's gap, without excitons, local fields, phonons or spin–orbit coupling", "program": "dft", "known_error": "We have no test on magnets, and in our tests on 54 other crystals with direct gaps over 1.2 eV, it missed the refractive index measured below the gap by 3% on average."}, "notes": ["Spin–orbit coupling, which is left out, splits a partly filled f shell, and may change the gap and this spectrum markedly.", "The onsets share the error of HSE06's gap. We have no test on such magnets, and in our tests on four magnetic dioxides of actinides HSE06 missed the measured gap by 0.3 eV on average.", "The remaining notes are on the crystal's structure and ground state.", "A partly filled 5f shell has several states in r²SCAN, and a calculation can end in one that is up to 0.1 eV per atom above the lowest, with another gap and another ranking of the magnetic orders.", "r²SCAN puts the filled 5f levels of plutonium too high and the empty ones too low, so the real gap may be much wider than r²SCAN's, as it was by 1.5 to 2 eV in our tests of three dioxides.", "With spin–orbit coupling a gap in r²SCAN+rVV10 is usually too narrow, so it needn't be nearer the real one than the gap without.", "r²SCAN+rVV10 can choose the wrong magnetic order, or give one to a crystal that really has none."], "caution": "Some of these results are doubtful; see the notes after them.", "values": {"refractive_index_at_long_wavelengths": 1.83, "electronic_permittivity": 3.34, "refractive_index_at_589_nm": 1.87, "refractive_index_at_589_nm_by_polarisation": {"across c": 1.88, "along c": 1.83}, "birefringence_at_long_wavelengths": 0.053, "birefringence_at_589_nm": 0.056, "abbe_number": 29, "onset_of_direct_absorption_at_1_per_μm_eV": 3.32, "onset_above_band_gap_eV": 0.24, "onset_of_direct_absorption_at_10_per_μm_eV": 5.65, "direct_absorption_at_589_nm_per_μm": 0, "efficiency_of_an_ideal_solar_cell_0.5_μm_thick_by_direct_absorption_percent": 0.9}, "structure": {"cell": {"a": 7.401, "c": 12.459}, "sites": [["Pb", "2c", "1/3", "2/3", 0.25], ["In", "2b", 0, 0, 0], ["Pu", "2d", "2/3", "1/3", 0.25], ["Cl", "12i", 0.0163, 0.3722, 0.6282]], "relaxed_in": "r²SCAN+rVV10", "starting_structure": "a calculated one from the Alexandria database"}, "ground_state": {"method": "r²SCAN+rVV10", "program": "dft", "energy_above_hull_meV_per_atom": 80, "magnetic_order": "ferromagnetic", "kind_of_order_is_decided_in_this_method": false}, "notes_on_the_results": {"notes": ["Every transition is moved up by 1.98 eV, which makes the least direct gap 3.11 eV, as in HSE06. The band gap in HSE06 is 3.07 eV, and without phonons nothing is absorbed between the two.", "The transition across r²SCAN+rVV10's least direct gap, at M, is forbidden or nearly so: its Kane energy 2|p|²/m is under 0.01 eV. The first transition at that point whose mean Kane energy is 1 eV or more lies 2.94 eV higher.", "The polarisations' onsets lie close together: their spread, from where one reaches 1 per μm to where all do, is 0.05 eV.", "Up to 10 eV, the mean ε₂, smoothed by 0.1 eV, has peaks of 0.31 at 4.3 eV, 4.1 at 6.3 eV, 4.5 at 7.3 eV and 6.9 at 8.4 eV.", "Sunlight (AM1.5G) offers 1.5 mA/cm² above the band gap of 3.07 eV, of which a film 500 nm thick on a mirror, with no reflection at its front, absorbs 0.4. With only the radiative loss of a perfect absorber with that gap, a film's efficiency would be 0.9%. That is as uncertain as the absorption near the edge.", "The shift exceeds the gap that it corrects, so the strength of the absorption near the edge is uncertain. Where that absorption is strong, the index is uncertain too, even at long wavelengths. In a magnet one shift for all transitions is crude, and those within an ion's own shell, which colour many such crystals, are missing. Its magnetic order, with its orbitals, has less symmetry than the given structure, and so adds to any difference between polarisations. Domains, or warmth, would average that part out. With Pb and Pu, spin–orbit coupling could lower the edge by anything from almost nothing to about 1.2 eV, and no value from this spectrum is corrected for that. If p, d or f levels of Pb and Pu form a band edge, spin–orbit coupling mixes them, which can brighten a weak or forbidden transition, though not one that parity forbids. r²SCAN+rVV10 misplaces the f levels of Pu, so the transitions from or to them are unreliable.", "The order of its spins splits polarisations that the given structure makes alike, so the spread of the onsets is unsure, and the birefringence may owe something to that order.", "The remaining notes are on the crystal's structure and ground state.", "The ground state's moments on plutonium are the spins alone, without the orbital moments that spin–orbit coupling brings. The real moments on plutonium, and their order, may be quite different, or they may vanish.", "The magnetic order is undecided, since the lowest states are too close to rank with confidence. The spins lie 7.4 Å or more apart and hardly couple, so they would be paramagnetic at all but the lowest temperatures.", "A distortion to a lower symmetry strains the crystal by up to 0.4% and shifts atoms by up to 0.03 Å, which is averaged out in the structure that is given."]}, "run_times": {"this_property": ["HSE06 single point with band energies, 2 runs (18 atoms, 18 k-points, bands at 5 k-points, spin-polarised): 8.2 to 8.7 min each on 32 vCPUs (Intel Xeon).", "PBEsol+U single point, 2 runs (18 atoms, 4 k-points, spin-polarised): 27 to 45 s each on 4 vCPUs (Intel Xeon).", "PBEsol+U search for the lowest filling of the orbitals (18 atoms, 4 k-points, spin-polarised, light settings): 2.3 min on 4 vCPUs (Intel Xeon).", "r²SCAN+rVV10 single point with independent-particle optics, 2 runs (18 atoms, 60 k-points, spin-polarised): 88 s (1 k-point for the optics, 54 empty bands) and 25 min (126 empty bands, k·p interpolation between the k-points) on 16 vCPUs.", "Together these used 16 vCPU-hours."]}}